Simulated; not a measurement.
{"formula": "MnScInSe3", "space_group": "Cmcm", "property": "band gap and magnetic moments under pressure", "method": {"name": "r²SCAN+rVV10, from cells of slightly less and more volume with the shape and atoms relaxed, at 0 K", "program": "dft", "known_error": "In our tests of r²SCAN on nine mostly stiff crystals without moments, the gap's dE/d ln V was on average 1.0 eV from the measured one and its dE/dP 7 meV per GPa, though a soft crystal's error per GPa can be many times that, and those tests say nothing of a magnet's slopes."}, "notes": ["The remaining notes are on the crystal's structure and ground state.", "Without a U, the gap in r²SCAN+rVV10 of a compound with moments on an open d shell can be several times too narrow.", "r²SCAN+rVV10 can choose the wrong magnetic order, or give one to a crystal that really has none."], "caution": "Some of these results are doubtful; see the notes after them.", "structure": {"cell": {"a": 3.919, "b": 13.971, "c": 10.567}, "sites": [["Mn", "4c", 0, 0.4426, 0.25], ["Sc", "4a", 0, 0, 0], ["In", "4c", 0, 0.738, 0.25], ["Se", "4c", 0, 0.057, 0.25], ["Se", "8f", 0, 0.3678, 0.0399]], "relaxed_in": "r²SCAN+rVV10", "starting_structure": "a calculated one from the Alexandria database"}, "values": {"gap_slope_with_pressure_meV_per_GPa": -186, "gap_slope_with_log_volume_eV": 5.46, "least_direct_gap_slope_with_log_volume_eV": null, "log_moment_slope_with_log_volume": 0.03, "hydrostatic_bulk_modulus_GPa": 29.3}, "ground_state": {"method": "r²SCAN+rVV10", "program": "dft", "energy_above_hull_meV_per_atom": 64, "band_gap_eV": 1.11, "magnetic_order": "antiferromagnetic"}, "notes_on_the_results": {"notes": ["With 2% less and more volume (steps of 0.02 in ln V), and the shape and atoms relaxed, in the same magnetic order, the pressure changes by +0.61 and −0.56 GPa, which is a bulk modulus of 29.3 GPa. Each 1% of volume changes a by 0.24%, b by 0.64% and c by 0.12%.", "The r²SCAN+rVV10 gap changes by −116 meV when squeezed and by +102 meV when stretched, so dE/d ln V is 5.46 eV and dE/dP is −186.1 meV per GPa.", "The least direct gap changes by −78 meV when squeezed and by +46 meV when stretched. Those make no single slope. The squeezed side alone gives a dE/d ln V of 3.90 eV and the stretched side 2.31, and neither counts as a result.", "The integral of the spin density's size, which is 0.80 μB per atom, changes by −0.05% when squeezed and by +0.09% when stretched, so d ln m/d ln V is 0.03."]}, "run_times": {"this_property": ["r²SCAN+rVV10 relaxation in a fixed cell, 7 runs (24 atoms, 72 k-points, spin-polarised): from 24 s (1 step) to 2.7 min (4 steps) on 16 vCPUs, summing to 10 min.", "r²SCAN+rVV10 single point with band energies, 3 runs (24 atoms, 72 k-points, spin-polarised): from 56 s to 77 s (both of those: bands at 31 k-points) on 16 vCPUs (Intel Xeon), summing to 3.4 min.", "Together these used 3.7 vCPU-hours."]}}